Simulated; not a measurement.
{"formula": "Mg2Ni3Ge2", "space_group": "Pmma", "property": "relaxed structure and formation energy", "method": {"name": "r²SCAN", "program": "dft", "known_error": "On alloys and other crystals with few anions or none in our tests, it missed measured formation enthalpies by 0.05 eV per atom and volumes by 1.5% on average. Its competing phases and elements may have used any of our builds. Put on one zero, their energies agreed within 0.13 meV per atom in nine of ten, but about one magnetic run in fifty ended in another state."}, "notes": ["A learned potential took the relaxation's first steps, and DFT finished it. No distortion of lower symmetry was looked for, except any that an order of spins or orbitals brings, so the crystal may be unstable against one.", "The hull is built from a list of measured and predicted phases of these elements, in the same method. Most of those were relaxed by a learned potential and then loosely by DFT, which in a few left the potential's cell as it was.", "In our tests the cohesive energies of 22 transition metals missed by 0.4 eV per atom on average, and a compound carries its elements' errors in proportion.", "The states at the Fermi level are averaged over about 0.1 eV.", "A label such as Mg1 counts that element's sites, in the structure's order.", "The formation energy is relative to hcp Mg, ferromagnetic fcc Ni and diamond Ge.", "Our list of phases has no other structure of this formula, so none was compared."], "values": {"formation_energy_eV_per_atom": -0.324, "energy_above_hull_meV_per_atom": 36, "cohesive_energy_eV_per_atom": 3.92, "band_gap_eV": 0.0, "states_at_fermi_level_per_eV_per_atom": 0.41, "unenhanced_sommerfeld_coefficient_mJ_per_K2_per_mol_of_atoms": 0.96, "density_g_per_cm3": 5.93, "volume_Å3_per_atom": 14.8, "magnetic_order": "none", "dimensions_of_bonding": 3, "is_polar": false, "nearest_neighbours_Å": {"Ni–Ge": 2.33, "Mg–Ni": 2.54}, "neighbours": {"Mg1": "6 Ni (2 at 2.73 and 4 at 2.81 Å) and 6 Ge (4 at 2.89 and 2 at 3.14 Å)", "Mg2": "6 Ni (2 at 2.54, 2 at 2.64 and 2 at 2.92 Å) and 5 Ge (1 at 2.65 and 4 at 2.98 Å)", "Ni1": "4 Ge (2 at 2.43 and 2 at 2.54 Å), 4 Ni at 2.55 Å and 4 Mg (2 at 2.73 and 2 at 2.92 Å)", "Ni2": "3 Ge (2 at 2.33 and 1 at 2.34 Å), 4 Mg (1 at 2.54, 1 at 2.64 and 2 at 2.81 Å) and 3 Ni at 2.55 Å", "Ge1": "6 Ni (4 at 2.33 and 2 at 2.54 Å) and 6 Mg (4 at 2.98 and 2 at 3.14 Å) [distorted icosahedron]", "Ge2": "4 Ni (2 at 2.34 and 2 at 2.43 Å) and 5 Mg (1 at 2.65 and 4 at 2.89 Å)"}, "shortest_distances_of_other_pairs_Å": {"Mg–Mg": 3.73, "Ge–Ge": 3.9}, "lowest_mixture_of_other_formulas": [{"formula": "MgNiGe", "space_group": "Pnma", "share_of_atoms": 0.545, "formation_energy_eV_per_atom": -0.363, "structure_is_from": "the Materials Project"}, {"formula": "Mg6Ni16Ge7", "space_group": "Fm-3m", "share_of_atoms": 0.377, "formation_energy_eV_per_atom": -0.357, "structure_is_from": "the Materials Project"}, {"formula": "Mg2Ni3Ge", "space_group": "R-3m", "share_of_atoms": 0.078, "formation_energy_eV_per_atom": -0.355, "structure_is_by_analogy": true}], "energy_above_that_mixture_meV_per_atom": 36}, "structure": {"cell": {"a": 8.466, "b": 3.899, "c": 6.276}, "sites": [["Mg", "2a", 0, 0, 0], ["Mg", "2f", 0.25, 0.5, 0.3781], ["Ni", "2e", 0.25, 0, 0.7247], ["Ni", "4j", 0.0576, 0.5, 0.6881], ["Ge", "2c", 0, 0, 0.5], ["Ge", "2f", 0.25, 0.5, 0.9564]], "relaxed_in": "r²SCAN", "before_relaxation": {"source": "a guess, made by putting other elements into another crystal's structure, and relaxing or resizing it with learned potentials", "space_group": "Pmma", "cell": {"a": 8.444, "b": 3.896, "c": 6.279}, "sites": [["Mg", "2a", 0, 0, 0], ["Mg", "2f", 0.25, 0.5, 0.379], ["Ni", "2e", 0.25, 0, 0.7252], ["Ni", "4j", 0.0573, 0.5, 0.6888], ["Ge", "2c", 0, 0, 0.5], ["Ge", "2f", 0.25, 0.5, 0.9571]]}}, "notes_on_the_results": {"notes": ["The relaxed crystal is itself among the listed phases, one built by analogy with a form of Ca₂Ni₃Ge₂.", "No lower state came from starting with parallel spins."]}, "run_times": {"relaxation_and_ground_state": ["The learned potential PET-OMat, first guess at the structure, which DFT may not use (14 atoms): 11 s on 4 vCPUs (AMD EPYC).", "r²SCAN single point, 4 runs (14 atoms): from 16 s (144 k-points, light settings) to 45 s (144 k-points, spin-polarised, light settings) on 4 vCPUs (Intel Xeon), summing to 1.9 min.", "r²SCAN single point (14 atoms, 432 k-points): 13 s on 16 vCPUs (Intel Xeon).", "r²SCAN relaxation (14 atoms, 200 k-points, 6 steps): 15 s on 16 vCPUs (Intel Xeon).", "r²SCAN single point with band energies (14 atoms, 240 k-points, bands at 204 k-points): 21 s on 16 vCPUs (Intel Xeon).", "Together these used 22 vCPU-minutes."]}}